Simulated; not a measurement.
{"formula": "Sr2YMoO6", "space_group": "P2_1/c", "property": "lattice thermal conductivity", "of": {"temperature_K": 600}, "method": {"name": "the phonons' Boltzmann equation with three-phonon, four-phonon and isotope scattering but none by spins, and wave-like tunnelling between branches, on forces from r²SCAN+U", "program": "The DFT code, phono3py 4.13 and FourPhonon 1.3, with our own scripts for the force constants", "known_error": "Our test against measurement left out runs that failed such a check."}, "notes": ["The crystal is taken as perfectly ordered, and any mixing of its elements on one kind of site, as in a solid solution, would usually lower the conductivity, and greatly if their masses differ widely.", "The forces are those of the ferromagnetic state that was calculated, at 0 K. Heat that the spins carry is left out, and so is their scattering of phonons. That scattering would lower the lattice's part, above all where the spins are disordered. In our test at 300 K, MnF₂, MnO and MnTe, and NiO and Fe₂O₃ with a U, came out at 0.7 to 1.4 times their measured conductivities, but Cr₂O₃ at 3.4 times.", "An element's sites are numbered in the order in which the structure lists them.", "Wavevectors q are in the reciprocal axes of the conventional cell.", "The remaining notes are on the crystal's structure and ground state.", "The gap in r²SCAN+U may be too narrow, but a U on Mo or W can also open a gap in a crystal that is really a metal.", "r²SCAN+U can choose the wrong magnetic order, or give one to a crystal that really has none.", "A U can give moments to a compound with one d electron that really has none, as it does the metal SrVO₃, and VO₂, whose ions really pair."], "caution": "Some of these results are doubtful; see the notes after them.", "structure": {"cell": {"a": 5.769, "b": 5.834, "c": 10.036, "beta": 124.49}, "sites": [["Sr", "4e", 0.2569, 0.0378, 0.7522], ["Y", "2a", 0, 0, 0], ["Mo", "2d", 0.5, 0, 0.5], ["O", "4e", 0.1888, 0.021, 0.2637], ["O", "4e", 0.2647, 0.6875, 0.035], ["O", "4e", 0.3481, 0.219, 0.0414]], "relaxed_in": "r²SCAN+U (U = 2.7 eV on Mo)", "starting_structure": "a calculated one from the Alexandria database"}, "values": {"conductivity_W_per_m_K": null}, "ground_state": {"method": "r²SCAN+U", "program": "dft", "energy_above_hull_meV_per_atom": 0, "magnetic_order": "ferromagnetic"}, "notes_on_the_results": {"notes": ["Those differ slightly, which adds to the error of any difference between the runs, and can by itself fail a check.", "The conductivity isn't settled, since the fitted force constants miss the cubic forces by 33.1%, where the limit is 25%. That is a failure of the fit, which in a magnet or a metal can come of the electrons changing their state as the atoms move.", "The solution itself came to 1.85 W/(m K), as a mean over directions. That and the figures below may be far off, and count as no values. The force constants were fitted to the forces in 68 randomly displaced supercells, with Born charges found by perturbation theory with PBEsol+U, on the crystal as relaxed in that, with a U of 4.38 eV on Mo.", "By direction, the solution came to 1.82 W/(m K) along a, 1.72 along b and 1.90 along c, and its principal values are 1.72, 1.81 and 2.00. The lowest lies along b.", "The heat capacity is 2.82 MJ/(m³ K). In displacements as large as classical thermal motion's, the cubic forces are 24% of the harmonic ones. The strongest bonds set that figure, which says little of a loosely held atom. Over all the modes, most of which carry little heat, the phonons' widths are on average 7.3% of their frequencies. Four-phonon collisions make 10% of the scattering of those that carry the heat.", "Half of the heat is carried by phonons below 63 cm⁻¹, and nine tenths below 210, in a spectrum that reaches 777. Half is carried by free paths of over 9.1 nm, in modes that hold 0.47% of the heat capacity. Half is carried by phonons that are faster than 2.9 km/s, and half by those that live longer than 3.1 ps. These medians follow whichever modes still carry the heat, so more scattering can raise them.", "By frequency, in steps of 50 cm⁻¹ from zero, the shares of the heat are 39, 33, 10, 7, 3, 1, 1 and 1%, with 4% above 400. By branch, counted from the lowest at each wavevector, the first 6 carry 22, 19, 26, 1, 2 and 1%, and the other 54 together 28%.", "These are the 8 modes with the largest shares of the heat on this mesh of 405 wavevectors, each with its number of equivalent wavevectors, its frequency, speed and lifetime, and their joint share: branch 3 at q = (1/9, 0, 0), ×2, 50 cm⁻¹, 6.1 km/s, 9.3 ps, 4.3%; branch 3 at q = (1/9, 0, −1/5), ×2, 47 cm⁻¹, 6.2 km/s, 7.8 ps, 3.6%; branch 3 at q = (0, 1/9, 0), ×2, 38 cm⁻¹, 5.8 km/s, 9.6 ps, 3.4%; branch 3 at q = (0, 1/9, 1/5), ×4, 66 cm⁻¹, 6.0 km/s, 4.5 ps, 3.3%; branch 3 at q = (1/9, 1/9, −1/5), ×4, 63 cm⁻¹, 6.0 km/s, 4.3 ps, 3.0%; branch 3 at q = (0, 0, 1/5), ×2, 53 cm⁻¹, 6.2 km/s, 5.8 ps, 2.7%; branch 3 at q = (1/9, 1/9, 0), ×4, 64 cm⁻¹, 5.8 km/s, 3.9 ps, 2.6%; branch 1 at q = (0, 0, 1/5), ×2, 28 cm⁻¹, 3.5 km/s, 15 ps, 2.3%. The modes nearest Γ also stand for the longer waves that the mesh misses, so their shares, and those of the lowest frequencies, depend on the mesh.", "It would be 7% higher without four-phonon scattering, the same with one isotope of each element, and the same by relaxation times, which treat every collision as resisting the flow. Tunnelling between modes gives 38% of it, or 0.70 W/(m K), which is left out of the shares of the heat above. Our own correction for the longest sound waves, which phono3py's mesh samples poorly, gives 11% of the conductivity. In grains of 100 nm, whose walls scatter every phonon, it is 1.66 W/(m K), or 90% as much. That includes 0.70 W/(m K) of tunnelling, which was calculated again with the walls' scattering added to the modes' widths. Of the heat in those grains, tunnelling aside, half is carried below 65 cm⁻¹ and nine tenths below 235, and the lowest three branches carry 61%. With tunnelling, the conductivity within such a grain is 1.64 W/(m K) along a, 1.58 along b and 1.70 along c. Tunnelling isn't calculated again for the mean values without four-phonon scattering and with one isotope of each element, but is held at 0.70 W/(m K).", "By the fitted force constants, the lowest optical mode at Γ is 94 cm⁻¹, moving the atoms mostly along b, with 75% of its kinetic energy on Sr and 16% on Y; and the lowest mode of the waves that double the cell, at q = (1/2, 1/2, 1/2), is 61 cm⁻¹, with 61% of its kinetic energy on Sr, 15% on O (12% on O1), 13% on Mo and 11% on Y. A mode can be low because its atoms are heavy, so these shares needn't show which atom is held most loosely.", "At 600 K its phonons are strongly damped. Heat then also shifts their frequencies, which is left out, and can change the value by a third or more.", "A separate calculation of its harmonic spectrum, by frozen waves, found no imaginary mode at its own wavevectors."]}, "run_times": {"this_property": ["Drawing of randomly displaced supercells: 2 s on 4 vCPUs (AMD EPYC).", "r²SCAN+U single point, 68 runs (spin-polarised): from 46 s (80 atoms, 6 k-points) to 5.8 min (100 atoms, 2×2×2 k-mesh) on 16 vCPUs, summing to 2.8 h.", "r²SCAN+U single point, 5 runs (spin-polarised): from 6.8 min to 17 min (both of those: 100 atoms, 6 k-points) on 16 vCPUs, summing to 65 min.", "r²SCAN+U single point (100 atoms, 6 k-points, spin-polarised): 23 min on 32 vCPUs (Intel Xeon).", "r²SCAN+U single point, with its SCF unconverged (100 atoms, 6 k-points, spin-polarised): 19 min on 16 vCPUs (Intel Xeon).", "PBEsol+U single point, 4 runs (20 atoms, spin-polarised): from 8 s (24 k-points, light settings) to 55 s (36 k-points) on 4 vCPUs (Intel Xeon), summing to 93 s.", "PBEsol+U single point, 2 runs (20 atoms, spin-polarised): 27 s (150 k-points) and 33 s (192 k-points) on 16 vCPUs (Intel Xeon).", "PBEsol+U search for the lowest filling of the orbitals, 2 runs (20 atoms, 8 k-points, spin-polarised, light settings): 7 s to 6.0 min each on 4 vCPUs (Intel Xeon).", "PBEsol+U relaxation (20 atoms, 72 k-points, spin-polarised, 7 steps): 14 s on 16 vCPUs (AMD EPYC).", "PBEsol+U single point with band energies, 3 runs (20 atoms, 150 k-points, spin-polarised): from 22 s (bands at 10 k-points) to 43 s (bands at 162 k-points) on 16 vCPUs (Intel Xeon), summing to 88 s.", "PBEsol+U DFPT permittivity and Born charges with their ground state (20 atoms, 90 k-points, further k-points of its own for the field's response, spin-polarised): 5.3 min on 16 vCPUs (Intel Xeon).", "phono3py and FourPhonon, phonon Boltzmann transport with three-phonon scattering and randomly sampled four-phonon processes, after a fit of force constants to given forces (20 atoms, 405 three-phonon q-points): 5.8 min on 16 vCPUs (AMD EPYC).", "Together these used 84 vCPU-hours."]}}